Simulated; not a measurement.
{"step": "IrCl(CO)2* → IrCl(CO)* + CO*", "covered_by": "CO*, 4 in the cell, or 3.9 a nm²", "face": "Ir(111)", "about": "Part of a network of reactions for the thermal atomic layer deposition of Ir on itself. The slab was cut from the crystal at rev-vdW-DF2's lattice (a = 3.859 Å), and is 11.1 Å thick, with its lowest 67% of atoms held. In rev-vdW-DF2's tests of this slab with Cl, CO and an adatom, a finer k-mesh than the energies' moved an energy of adsorption by up to 0.02 eV (1.0%), a wider cell (where the site was the same) by 0.05 eV (2.3%), and more held layers by 0.06 eV (2.9%), where the percentages are of those energies' mean size.", "method": "Plane-wave PAW DFT in our DFT code. rev-vdW-DF2 made the structures and vibrations, from starts that learned potentials proposed, and r²SCAN+rVV10, optB88-vdW and RPBE are single points on those structures. optB88-vdW is close kin to rev-vdW-DF2, so their agreement shows little. RPBE has no dispersion, so it binds large fragments too weakly, to the slab and to each other. A star marks what is adsorbed. Energies are electronic, with no zero-point energy unless they say so. PET-MAD ran with D3 dispersion. The slab is Ir96, with its lowest 64 atoms held, in a cell of 1.03 nm² by 30 Å, with a dipole correction. Its k-mesh is 2×2 shifted for structures and 3×3 shifted for energies, which are extrapolated from a Gaussian smearing of 0.2 eV. Each energy had a search for lower electronic states. rev-vdW-DF2's also tested for a magnet, and the other methods have spin only where it found one. In a bond or a structure the slab's atoms are marked (s) and the layer's (l), and z is from the slab's highest atom under the layer alone. Atoms count as bonded within 1.22 times the sum of their covalent radii plus 0.1 Å, and hollows of different stacking aren't told apart. Wavenumbers are with the slab held still, so by the reduced mass the stretch of a bond to one of its atoms is too low, by up to about half where that atom is much the lighter. The layer is held still too, so the stretch of a heavy atom's bond to one of its light atoms can be several times too low. The layer's copies are spectators, and whatever the equation names is added to them. Every structure has that same count, which stay whole on the slab but are arranged anew, and its energy is taken against the layer alone, as its own search arranged it, which needn't be the lowest way. What is added can squeeze the spectators into the rest of a small cell, which can cost more than on a wide face at this coverage. Only a metal atom that is added, bare or in a complex, may bond to spectators, and not if one of its ligands is their like. Any other bond to one counts as another species, and so as another step. Whether such a layer would form, or last at a process's temperature, isn't tested here. Each reactant and product is at its lowest found, in a cell of its own with the whole layer.", "the_layer_alone_in_rev-vdW-DF2": {"copies_by_their_bonds": {"C to 1 Ir": 4}}, "search": "The learned potential PET-MAD began 18 scans and 40 guesses with the bonds half made, tried tops in 80 further arrangements of the spectators, and refined the lowest. DFT tried 3 of its lowest paths, and a lower one may exist. Moves between sites, of the spectators too, are taken to be faster than the step.", "known_errors": ["Against 15 barriers of small molecules on Ru, Rh, Ir and NiAl, derived from measurements (three are those of functionals that match molecular beams, one of them RPBE), the mean absolute error was 0.41 eV (46% of the mean size) in rev-vdW-DF2, 0.50 (55%) in r²SCAN+rVV10, 0.35 (39%) in optB88-vdW and 0.16 (18%) in RPBE. On average rev-vdW-DF2 put the 7 from the gas 0.56 eV (77%) too low, the 5 splittings on the surface 0.29 eV (31%) too low and the 3 recombinations 0.28 eV (22%) too high. In rev-vdW-DF2, 29 differences between them of over 0.2 eV (0.87 on average) were 58% off, and 86% had the right sign. So rev-vdW-DF2 missed our pass mark (0.2 eV and 25%, with differences under 50% off and 85% right in sign). RPBE met it. Trends between faces are barely tested. No measured case had a halogen, a precursor or a large ligand, or was on Mo or a silicide.", "In all 26 whole reactions that were checked against tabulated enthalpies (of metal halides, carbonyls and RuO₄), all four methods put the way from the gaseous precursor to the film too far uphill, by a mean 1.6 to 1.9 eV a molecule (47% to 57% of the mean size). Their spread doesn't show this error, and how it's shared among the steps is unknown.", "That check is of clean faces. Among spectators only two values were checked, water's binding among O on Ru and CO's barrier to burning among O on Rh (with 0.44 of a layer, against the measured 0.5), and the mean absolute error was 0.18 eV (20% of the mean size) in rev-vdW-DF2, 0.33 (37%) in r²SCAN+rVV10, 0.18 (21%) in optB88-vdW and 0.27 (30%) in RPBE. These are too few for a pass.", "A lower arrangement may exist. A fragment that is no step's reactant has seldom had such a start.", "Of 161 random states and tops on covered faces, a search twice as long from another seed found one lower by over 0.1 eV for 29 (18%), by 1.12 eV at most, and only a higher one for 25. It found one for 1 of the 2 that had none.", "In 14 random cases with no spin in the narrower cells, VASP's r²SCAN+rVV10 gave the saddles' heights over their two ends within 0.008 eV of this program's on average (1.0% of their mean size), and 0.04 eV at worst."], "outcome": "The top is a saddle that was converged on DFT's forces, with a negative curvature along its mode. DFT relaxations from its two sides gave the structures before and after it. Those could stop at 0.05 eV/Å, so either may be a shelf and no true minimum.", "top_above_the_reactants_eV": {"covered": {"rev-vdW-DF2": 0.44, "r²SCAN+rVV10": 0.43, "optB88-vdW": 0.48, "RPBE": 0.62, "range": "0.19 eV, 39% of their mean size (0.05 eV without RPBE)"}, "clean": {"rev-vdW-DF2": 0.41, "r²SCAN+rVV10": 0.4, "optB88-vdW": 0.41, "RPBE": 0.41}}, "top_above_the_products_eV": {"covered": {"rev-vdW-DF2": 0.56, "r²SCAN+rVV10": 0.62, "optB88-vdW": 0.57, "RPBE": 0.8, "range": "0.24 eV, 38% of their mean size (0.06 eV without RPBE)"}, "clean": {"rev-vdW-DF2": 0.8, "r²SCAN+rVV10": 0.88, "optB88-vdW": 0.78, "RPBE": 0.75}}, "reaction_energy_eV": {"covered": {"rev-vdW-DF2": -0.12, "r²SCAN+rVV10": -0.19, "optB88-vdW": -0.09, "RPBE": -0.17, "range": "0.10 eV, 70% of their mean size (0.10 eV without RPBE)", "signs": "agree"}, "clean": {"rev-vdW-DF2": -0.39, "r²SCAN+rVV10": -0.48, "optB88-vdW": -0.37, "RPBE": -0.35}}, "rise_of_the_top_from_the_clean_face_eV": {"rev-vdW-DF2": 0.32, "r²SCAN+rVV10": 0.32, "optB88-vdW": 0.31, "RPBE": 0.76, "range": "0.45 eV, 105% of their mean size (0.01 eV without RPBE)", "signs": "agree"}, "rates": {"about": "By transition-state theory, at kT/h over the highest in free energy of the top and the two sides, with no tunnelling, diffusion or count of equivalent paths. Where two fragments meet, a constant is per site, and is to be multiplied by both coverages. The adsorbate's atoms vibrate harmonically on a rigid slab, with imaginary modes and those under 50 cm⁻¹ raised to that, which understates the entropy of what is loosely bound. They leave out the layer's own vibrations and the entropy of its arrangements.", "°C": [200, 300, 400], "forward": {"rev-vdW-DF2_zero_point_change_to_the_top_eV": -0.05, "rev-vdW-DF2_prefactor_over_the_top_at_300_°C_per_s": "2.9e+12", "log10_rate_constant_per_s": {"rev-vdW-DF2": [8.2, 9.0, 9.5], "r²SCAN+rVV10": [8.3, 9.1, 9.6], "optB88-vdW": [7.8, 8.7, 9.3], "RPBE": [6.2, 7.4, 8.1], "range": [2.1, 1.7, 1.5], "range_without_RPBE": [0.5, 0.4, 0.3]}}, "backward": {"rev-vdW-DF2_zero_point_change_to_the_top_eV": -0.04, "rev-vdW-DF2_prefactor_over_the_top_at_300_°C_per_s": "3.2e+12", "log10_rate_constant_per_s": {"rev-vdW-DF2": [6.9, 7.9, 8.6], "r²SCAN+rVV10": [6.3, 7.4, 8.2], "optB88-vdW": [6.8, 7.8, 8.6], "RPBE": [4.4, 5.8, 6.9], "range": [2.5, 2.1, 1.7], "range_without_RPBE": [0.6, 0.5, 0.4]}}}, "in_rev-vdW-DF2": {"apart": {"IrCl(CO)2*": "Ir to 3 Ir; Cl to 1 Ir", "IrCl(CO)*": "Ir to 3 Ir; C to 1 Ir", "CO*": "C to 1 Ir"}, "along_the_path": {"before": {"eV_against_the_top_on_the_structures_mesh": -0.02, "parting_Ir1–C2_Å": 2.15, "bonded": "Ir to 3 Ir; C to 1 Ir; Cl to 1 Ir"}, "top": {"eV_against_the_top_on_the_structures_mesh": 0.0, "parting_Ir1–C2_Å": 2.35, "bonded": "Ir to 3 Ir; C to 1 Ir; Cl to 1 Ir"}, "after": {"eV_against_the_top_on_the_structures_mesh": -0.38, "parting_Ir1–C2_Å": 3.48, "bonded": "Ir to 3 Ir; C to 1 Ir; Cl to 1 Ir"}}, "at_the_top": {"bonds_to_the_slab_Å": {"Ir1–Ir(s)": [2.59, 2.61, 2.64], "C2–Ir(s)": [1.94], "Cl6–Ir(s)": [2.47]}, "own_bonds_Å": {"Ir1–C2": 2.35, "C2–O3": 1.19, "Ir1–C4": 1.86, "C4–O5": 1.16, "Ir1–Cl6": 2.49}, "bader_charge_e": -0.37, "bader_charges_e": {"Ir1": 0.37, "C2": 0.82, "O3": -1.05, "C4": 0.94, "O5": -1.09, "Cl6": -0.36}, "work_function_eV": {"the_layer_alone": 5.99, "with_it": 6.15}, "wavenumbers_cm-1": "191i 54 55 74 84 90 117 142 163 195 224 387 392 438 459 495 1761 1982", "to_the_nearest_spectators_Å": ["Cl6–C(l) 3.23", "C2–C(l) 3.23", "Cl6–C(l) 3.50"], "structure_Å": "Ir1 0.00 0.00 1.82; C2 2.11 1.03 1.71; O3 2.29 0.79 2.86; C4 -1.10 0.90 3.02; O5 -1.80 1.54 3.68; Cl6 -0.20 -2.44 2.25; Ir(s) -1.43 -0.66 -0.24; Ir(s) 1.35 -0.72 -0.30; Ir(s) -0.10 1.69 -0.21; Ir(s) 2.67 1.65 -0.03; Ir(s) -0.09 -3.03 -0.15; C(l) 2.96 -2.94 1.79; C(l) 1.25 4.14 1.85; C(l) 1.23 -5.61 1.83"}}, "run_times": ["a search for a fragment's layers with the learned potential PET-MAD (136 atoms): 3,047 s on 16 vCPUs (AMD EPYC).", "anneals by molecular dynamics, and relaxations with a learned potential, and not DFT (104 atoms): 102 s on one shared H100.", "relaxations with a learned potential, and not DFT (104 atoms): 1 s on one shared H100.", "rev-vdW-DF2 relaxation of a slab in our DFT code, 5 runs (104 atoms): 62 to 485 s each on 16 vCPUs (AMD EPYC, Intel Xeon).", "rev-vdW-DF2 single point on a slab in our DFT code, with a search for lower electronic states, 4 runs (104 to 110 atoms): 77 to 1,744 s each on 16 vCPUs (AMD EPYC, Intel Xeon).", "a search for a fragment's poses with the learned potential PET-MAD (102 atoms): 805 s on 16 vCPUs (AMD EPYC).", "a search for a step's saddles with the learned potential PET-MAD, 2 runs (102 to 110 atoms): 1,249 to 2,004 s each on 16 vCPUs (AMD EPYC, Intel Xeon).", "a search for a fragment's poses among spectators with the learned potential PET-MAD (110 atoms): 289 s on 16 vCPUs (AMD EPYC).", "rev-vdW-DF2 search for a saddle and its ends in our DFT code, with the learned potential PET-MAD choosing the steps (110 atoms): 1,534 s on 16 vCPUs (Intel Xeon).", "r²SCAN+rVV10 single point on a slab in our DFT code, with a search for lower electronic states, 2 runs (104 to 110 atoms): 402 to 417 s each on 16 vCPUs (AMD EPYC).", "optB88-vdW single point on a slab in our DFT code, with a search for lower electronic states, 2 runs (104 to 110 atoms): 91 to 123 s each on 16 vCPUs (AMD EPYC).", "RPBE single point on a slab in our DFT code, with a search for lower electronic states, 2 runs (104 to 110 atoms): 65 to 127 s each on 16 vCPUs (AMD EPYC, Intel Xeon).", "rev-vdW-DF2 force constants of an adsorbate by finite differences in our DFT code (110 atoms): 965 s on 16 vCPUs (AMD EPYC)."]}